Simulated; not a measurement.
{"material": "amorphous Si₈₇Mg₁₃ oxynitride with 66% N", "nominal_atomic_percent": {"Mg": 5.4, "N": 38.57, "O": 19.87, "Si": 36.16}, "how_its_cells_were_made": "The learned potential PET-MAD-S 1.6 cooled 6 melts of about 100 atoms (starting temperature 3600 to 4100 K) at 80 to 90 K/ps, with its pressure corrected to DFT's, to 45% of their starting temperature, and then to 300 K in a few ps. VASP, in r²SCAN+rVV10 without spin, then relaxed each glass's atoms and volume at 0 K. Springs kept the hot anions from pairing. So fast a quench leaves more disorder than a real glass has, and the composition may really crystallise or unmix.", "cell": "Number 6 of 6. One cell's values scatter about the glass's.", "atoms_in_the_cell": {"Mg": 5, "N": 38, "O": 20, "Si": 36}, "structure": {"method": "A learned potential's quench, last relaxed in r²SCAN+rVV10 by our DFT code.", "cubic_cell_side_angstrom": 10.489, "positions_angstrom": {"Mg": [[9.83, 3.57, 0.76], [5.07, 8.06, 1.69], [4.14, 6.41, 4.55], [9.26, 6.5, 1.66], [3.88, 4.42, 7.2]], "N": [[2.66, 8.92, 1.28], [10.0, 2.04, 2.44], [6.55, 6.56, 10.05], [1.77, 3.41, 3.41], [1.88, 4.29, 6.93], [2.35, 1.1, 2.67], [1.32, 9.57, 6.06], [0.93, 2.76, 9.66], [5.21, 2.68, 7.18], [7.26, 1.35, 3.04], [6.26, 3.6, 9.73], [3.95, 6.51, 0.63], [5.58, 10.43, 7.31], [9.4, 0.19, 6.73], [4.8, 2.47, 2.68], [8.55, 5.12, 10.44], [4.25, 5.01, 3.15], [10.01, 3.02, 7.11], [0.74, 1.47, 5.03], [8.89, 10.06, 1.56], [2.11, 6.88, 6.13], [6.6, 3.89, 4.32], [3.5, 3.35, 9.01], [7.68, 9.97, 9.28], [3.92, 8.44, 6.28], [2.94, 3.81, 1.16], [1.53, 1.4, 7.64], [8.21, 7.75, 3.1], [2.36, 7.98, 9.05], [10.12, 0.1, 9.47], [4.82, 10.08, 2.55], [8.31, 2.3, 5.6], [4.85, 8.99, 9.78], [4.09, 6.34, 8.4], [9.19, 7.82, 0.01], [2.56, 8.71, 3.71], [2.0, 6.18, 2.5], [8.03, 1.97, 8.4]], "O": [[3.45, 0.86, 5.78], [10.07, 5.72, 6.86], [1.82, 5.3, 9.81], [8.15, 2.03, 0.61], [7.58, 6.37, 5.44], [5.76, 1.28, 4.89], [9.74, 9.81, 4.17], [6.62, 8.81, 5.32], [6.08, 7.92, 7.73], [0.5, 5.42, 4.61], [5.61, 7.27, 3.54], [6.52, 4.59, 1.7], [9.46, 8.05, 5.98], [7.44, 4.44, 6.98], [5.72, 1.25, 9.65], [0.18, 8.09, 2.39], [2.47, 0.21, 9.83], [5.12, 5.48, 5.97], [10.21, 4.89, 2.16], [8.3, 6.92, 8.07]], "Si": [[7.19, 2.2, 9.82], [1.07, 3.08, 7.79], [2.95, 6.45, 9.77], [8.83, 0.41, 8.33], [8.33, 3.1, 7.15], [10.1, 9.5, 5.75], [5.0, 2.8, 8.85], [9.02, 9.48, 10.41], [2.33, 3.72, 10.1], [8.31, 6.67, 9.68], [7.01, 7.66, 4.21], [9.32, 8.97, 2.84], [8.87, 6.72, 6.62], [3.03, 9.19, 10.09], [3.12, 10.04, 2.59], [3.09, 7.45, 7.5], [8.65, 1.21, 2.01], [5.97, 10.15, 9.0], [5.57, 4.04, 2.92], [3.38, 5.39, 1.79], [0.9, 1.91, 3.36], [5.56, 8.9, 6.55], [9.85, 1.72, 5.98], [5.39, 7.33, 9.1], [4.94, 1.26, 6.39], [7.14, 2.27, 4.47], [1.79, 7.86, 2.39], [1.86, 0.73, 6.13], [5.56, 0.98, 3.06], [0.98, 4.92, 3.16], [6.86, 4.94, 0.14], [2.42, 8.48, 5.38], [6.59, 4.94, 5.68], [1.12, 0.98, 9.26], [3.09, 2.73, 2.5], [1.03, 5.49, 6.14]]}}, "density": {"method": "The volume that VASP's r²SCAN+rVV10 gave after the learned potential's quench.", "known_error": "It was 4% from the measured density (root mean square) in 45 oxide glasses and dense films.", "g_per_cm3": 2.86}, "thermal_conductivity": {"method": "Calculated by the harmonic theory of Allen and Feldman, in r²SCAN+rVV10 without spin, by our plane-wave PAW DFT code. That relaxed the cell's atoms again at its volume, to 0.003 eV/Å, and found its force constants by perturbation theory, at 500 eV and Γ. They were interpolated to 4×4×4 wavevectors, with the long-ranged forces of the Born charges. A mode's diffusivity sums its couplings to the others by the heat flux, and we gave that sum's delta function a Gaussian's standard deviation of 1.7 meV, which is four spacings of the lower half of the modes. The modes have Bose–Einstein statistics, and the structure is frozen at every temperature. Anharmonicity, the long free paths of sound waves, any electrons' heat and a film's interfaces are left out.", "known_error": "It usually reads low, and it failed its check on films. For about 55 bulk oxide glasses at room temperature, it gave a median 0.8 of the measured value, and 0.65 to 1.1 for eight in ten. About a quarter of those were measured as diffusivities, which we multiplied by our own heat capacities. For 19 oxide and nitride films the median was 0.8 too, but that range was 0.5 to 1.6, and it predicted the changes between one laboratory's films no better than assuming none. In–Zn and In–Ga–Zn oxides read 0.45 to 0.75, and no oxide of Hf or Zr could be checked. Other temperatures are nearly unchecked, and the cold values can be much lower still, as Si₃N₄'s was at 100 K.", "cautions": ["Some of these results are doubtful; see the notes after them."], "at_300_k_w_per_m_k": 1.3, "along_x_y_and_z_at_300_k_w_per_m_k": [1.3, 1.32, 1.28], "by_temperature_w_per_m_k": {"100 K": 0.506, "150 K": 0.798, "200 K": 1.02, "250 K": 1.18, "300 K": 1.3, "400 K": 1.46, "500 K": 1.56, "600 K": 1.62}, "notes_on_the_results": {"cautions": ["In this cell, halving or doubling the Gaussian changes the value at 100 K by 12%."]}}, "dielectric_response": {"method": "Perturbation theory in r²SCAN+rVV10 by our DFT code, on a shifted 2×2×2 mesh, with the ions' part from the harmonic modes at Γ. One soft mode can dominate that part in a cell.", "known_error": "These weren't themselves checked against measurements. In 356 oxide cells both constants were a median 2% above those of a method in VASP, whose static constant erred by about 25% against measured oxides. That one was 1.6 to 1.8 times too high for five of nine films with much La or Zr, and only 0.4 to 0.6 of the four highest measured constants, those of Nb₂O₅, SrTa₂O₆, LaLuO₃ and a bismuth borate.", "electronic_dielectric_constant": 3.43, "static_dielectric_constant": 7.54, "mean_born_charges_e": {"Mg": 2.15, "N": -2.31, "O": -1.98, "Si": 3.23}}, "run_times": ["r²SCAN+rVV10 relaxation, perturbation theory with a field and Allen–Feldman sums in our DFT code (99 atoms): 347 s on 16 vCPUs (AMD EPYC)."]}